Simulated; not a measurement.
{"formula": "Fe6Ga", "space_group": "R-3m", "property": "magnetocrystalline anisotropy and orbital moments", "method": {"name": "r²SCAN with spin–orbit coupling, in the projected form, by second variation, summed by tetrahedra", "program": "dft", "known_error": "On 20 ferromagnetic metals in our tests, given their measured structures and orders, it had the measured easy direction for 16 and the anisotropy constant within a factor of two for 10, but another order can reverse its sign. r²SCAN has no unique form for spins that can tilt. On 60 random magnets with small cells, in the DFT code but with smearing, older PAW data and coarser k-meshes, the spin–orbit part in its multicollinear form, which we trust less, differed from the projected form's by a median of 21%, and had the other sign for 6. In the projected form, second variation came within 10% of self-consistent runs for 56 of the 58 of those that had both."}, "notes": ["Spin–orbit coupling is added to the collinear state by second variation. In r²SCAN the spin moments within atomic spheres are Fe1 2.77, Fe2 2.62, Fe3 2.65, Ga −0.12 μB.", "The anisotropy is for 0 K, and includes the dipolar energy. We haven't tested the orbital moments against measurements.", "An element's sites are numbered as they come in the structure.", "The remaining notes are on the crystal's structure and ground state.", "r²SCAN puts the magnetic metals Cr, Fe and Co too low in energy beside many of their compounds, so one that has been made can seem unstable, most of all where that element is among its competing phases.", "r²SCAN can give a metal moments that are too large, or that the real one lacks, and can choose the wrong order."], "values": {"anisotropy_constant_MJ_per_m3": -0.071, "anisotropy_energy_meV_per_magnetic_atom": -0.0061, "easy_plane_at_right_angles_to": "c", "direction_is_clear_of_the_k_point_error": true, "field_that_turns_it_out_of_the_plane_T": 0.084, "spin_magnetisation_T": 2.12, "orbital_moments_μB": {"spins along c": {"Fe1": 0.05, "Fe2": 0.052, "Fe3": 0.046}, "spins along a": {"Fe1": 0.05, "Fe2": 0.053, "Fe3": 0.046}}}, "structure": {"cell": {"a": 4.074, "c": 17.418}, "sites": [["Fe", "6c", 0, 0, 0.1444], ["Fe", "6c", 0, 0, 0.2828], ["Fe", "6c", 0, 0, 0.4275], ["Ga", "3a", 0, 0, 0]], "relaxed_in": "r²SCAN", "starting_structure": "a calculated one from the Alexandria database"}, "ground_state": {"method": "r²SCAN", "program": "dft", "energy_above_hull_meV_per_atom": 5, "magnetic_order": "ferromagnetic"}, "notes_on_the_results": {"notes": ["The spins lie in the plane at right angles to c. Along c they cost 0.0061 meV per magnetic atom more, so K = −0.071 MJ/m³, to within about 0.022 from the k-points and how they are summed.", "In meV per magnetic atom, the energy along a less that along c is made of +0.0025 from spin–orbit coupling in second variation with smearing, −0.0039 from removing the smearing and −0.0048 from the dipolar fields between the atoms (without a sample's shape). Half the change in each element's spin–orbit energy is Fe +0.0034, Ga −0.0014. That splits what two elements cause together equally between them, and would add up to the first part if second order were exact. The shares leave out what removing the smearing adds, so they are at best a rough guide to which element causes the anisotropy.", "Orbital moments are means over a site's atoms, projected on orthogonalised (Löwdin) atomic orbitals, in second variation, and positive where parallel to the atom's spin.", "As a magnet it has no easy axis, and so no magnetic hardness.", "The dipolar part is summed over the spin density of the run without spin–orbit coupling. It leaves out each atom's field on itself, taking an atom to be all the points that lie nearest to it.", "In its projected form, r²SCAN sees the spin density only along the direction that is being tested, so a tilt of the spins away from that direction has no exchange field.", "The finest k-mesh has 4,000 points. The directions' energies are summed on it by tetrahedra, which have no smearing but converge more slowly with the k-mesh. The density, the spin and orbital moments and the elements' shares have a Gaussian smearing of 0.1 eV. The PAW data and the cutoff, of 561 eV, are the defaults of the DFT code."]}, "run_times": {"this_property": ["r²SCAN single point (7 atoms, 500 k-points, spin-polarised): 19 s on 4 vCPUs (Intel Xeon).", "NumPy and SciPy, dipolar sum over the spin density: 4 s on 4 vCPUs (Intel Xeon).", "r²SCAN single point with force-theorem magnetic anisotropy, continued from the converged state (7 atoms, 500 k-points, 4,000-point k-mesh for the non-self-consistent bands, spin-polarised): 3.2 min on 4 vCPUs (Intel Xeon).", "Together these used 14 vCPU-minutes."]}}